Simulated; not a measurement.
{"formula": "Nb2Te3", "space_group": "C2/m", "property": "phonon spectrum", "method": {"name": "harmonic phonons by finite displacements in r²SCAN+rVV10", "program": "The DFT code for the forces and phonopy 4.13 for the interpolation, with our own scripts for the force constants and sums", "known_error": "In our tests on crystals that r²SCAN makes metals without moments, the entropy at 298 K was typically 2% from the measured one and at worst 13% too low (13 crystals), the highest optical frequency at Γ, without any longitudinal shift, typically 4% and at worst 14% (14), and the zone's boundary wasn't tested."}, "notes": ["The force constants are from frozen waves at 12 distinct wavevectors, on a superlattice that is at least 18 Å across.", "The k-mesh stands for a supercell 42 Å across, and not the 48 or more that we aim at in a metal, to keep within our limits on one calculation's memory and time. The softest waves were calculated again with more k-points.", "The electrons are smeared by 0.15 eV, which weakens any anomaly that comes from the Fermi surface.", "The sums over the modes are given whether or not the crystal survives to each temperature, and leave out anharmonicity, thermal expansion and the electrons' part.", "The k-points can move a metal's low modes far: in our tests a denser mesh raised one by half in one metal, and made a large imaginary one real in another.", "An instability that the Fermi surface causes between the calculated wavevectors could be missed, as could a weak one to a uniform strain.", "The Debye temperature is that of a Debye spectrum with the same mean frequency, and can lie far from the usual one, which rests on the sound waves.", "The dispersion's lines are in the reciprocal axes of the conventional cell, and run from Γ up to the wave that doubles the primitive cell. A point with * is interpolated, which is least sure for the lowest branches, and can make a real mode imaginary.", "Wavevectors q are in the reciprocal axes of the conventional cell.", "The values leave out spin–orbit coupling."], "values": {"has_imaginary_modes": false, "highest_frequency_cm-1": 247, "optical_frequencies_at_gamma_cm-1": [51, 66, 76, 85, 88, 90, 98, 98, 119, 123, 132, 135, 144, 153, 157, 168, 171, 174, 183, 184, 187, 200, 215, 225, 226, 237, 247], "frequencies_at_zone_boundary_cm-1": {"q = (0, 0, 1/2)": [23, 30, 41, 50, 60, 72, 74, 88, 91, 101, 103, 104, 126, 130, 132, 140, 153, 156, 166, 173, 175, 176, 186, 190, 199, 213, 216, 229, 242, 243], "q = (1, 0, 0)": [34, 34, 50, 64, 67, 73, 82, 83, 93, 98, 107, 108, 123, 128, 132, 132, 144, 147, 167, 169, 176, 180, 185, 188, 194, 216, 220, 233, 240, 245], "q = (1, 0, 1/2)": [36, 49, 51, 63, 64, 67, 67, 91, 97, 97, 99, 105, 127, 127, 130, 138, 144, 156, 162, 175, 175, 178, 182, 188, 197, 212, 216, 231, 244, 245], "q = (1/2, 1/2, 1/2)": [61, 70, 74, 76, 90, 96, 103, 104, 110, 110, 117, 124, 125, 129, 136, 144, 160, 162, 176, 177, 180, 180, 188, 189, 201, 201, 218, 219, 231, 233], "q = (1/2, 1/2, 0)": [62, 71, 74, 82, 85, 95, 98, 103, 110, 111, 116, 124, 130, 133, 137, 141, 158, 160, 175, 176, 181, 181, 189, 189, 199, 203, 218, 219, 232, 232]}, "dispersion_cm-1": {"(ζ, 0, 0)": {"ζ = 0": [0, 0, 0, 51, 66, 76, 85, 88, 90, 98, 98, 119, 123, 132, 135, 143, 153, 157, 168, 171, 174, 183, 184, 187, 200, 215, 225, 226, 237, 247], "ζ = 1/2*": [23, 24, 33, 54, 66, 77, 86, 90, 90, 93, 102, 112, 123, 130, 132, 144, 146, 151, 168, 169, 175, 182, 184, 187, 197, 215, 222, 230, 239, 246], "ζ = 1": [34, 34, 50, 64, 67, 73, 82, 83, 93, 98, 107, 108, 123, 128, 132, 132, 144, 147, 167, 169, 176, 180, 185, 188, 194, 216, 220, 233, 240, 245]}, "(0, ζ, 0)": {"ζ = 0": [0, 0, 0, 51, 66, 76, 85, 88, 90, 98, 98, 119, 123, 132, 135, 143, 153, 157, 168, 171, 174, 183, 184, 187, 200, 215, 225, 226, 237, 247], "ζ = 1/2*": [65, 70, 73, 86, 88, 89, 100, 103, 108, 111, 116, 128, 128, 134, 137, 142, 158, 158, 176, 177, 180, 182, 189, 189, 199, 203, 218, 219, 232, 232], "ζ = 1": [34, 34, 50, 64, 67, 73, 82, 83, 93, 98, 107, 108, 123, 128, 132, 132, 144, 147, 167, 169, 176, 180, 185, 188, 194, 216, 220, 233, 240, 245]}, "(0, 0, ζ)": {"ζ = 0": [0, 0, 0, 51, 66, 76, 85, 88, 90, 98, 98, 119, 123, 132, 135, 143, 153, 157, 168, 171, 174, 183, 184, 187, 200, 215, 225, 226, 237, 247], "ζ = 1/4*": [14, 23, 36, 42, 61, 78, 79, 87, 92, 98, 102, 113, 124, 131, 132, 142, 153, 156, 167, 173, 174, 180, 185, 189, 200, 214, 220, 227, 240, 245], "ζ = 1/2": [23, 30, 41, 50, 60, 72, 74, 88, 91, 101, 103, 104, 126, 130, 132, 140, 153, 156, 166, 173, 175, 176, 186, 190, 199, 213, 216, 229, 242, 243]}}, "density_of_states": {"bin_width_cm-1": 20, "percent_of_modes": [0, 2, 6, 9, 12, 11, 10, 10, 11, 12, 7, 8, 2]}, "mean_frequency_cm-1": 141, "mean_frequency_by_element_cm-1": {"Nb": 161, "Te": 128}, "debye_temperature_of_the_mean_frequency_K": 271, "widest_gap_cm-1": 0, "zero_point_energy_meV_per_atom": 26.2, "vibrational_free_energy_meV_per_atom": {"50 K": 25, "100 K": 21, "200 K": -2, "298 K": -36, "600 K": -183, "1000 K": -438}, "vibrational_entropy_J_per_K_mol_atoms": {"50 K": 4.7, "100 K": 14.0, "200 K": 28.3, "298 K": 37.6, "600 K": 54.6, "1000 K": 67.3}, "isochoric_heat_capacity_J_per_K_mol_atoms": {"50 K": 9.0, "100 K": 17.7, "200 K": 22.7, "298 K": 23.9, "600 K": 24.7, "1000 K": 24.8}, "isochoric_specific_heat_at_298_K_J_per_g_K": 0.21, "mean_on_site_force_constant_N_per_m": {"Nb": 162, "Te": 141}, "rms_displacement_along_one_axis_at_298_K_Å": {"Nb": 0.089, "Te": 0.085}, "rms_displacement_along_one_axis_at_0_K_Å": {"Nb": 0.038, "Te": 0.036}, "rms_displacement_by_axis_at_298_K_Å": {"Nb": {"a": 0.088, "b": 0.097, "c": 0.074}, "Te": {"a": 0.091, "b": 0.08, "c": 0.082}}}, "structure": {"cell": {"a": 15.151, "b": 3.696, "c": 10.544, "beta": 122.94}, "sites": [["Nb", "4i", 0.1684, 0, 0.3836], ["Nb", "4i", 0.2565, 0, 0.1267], ["Te", "4i", 0.09, 0, 0.8247], ["Te", "4i", 0.3727, 0, 0.4579], ["Te", "4i", 0.376, 0, 0.8478]], "relaxed_in": "r²SCAN+rVV10", "starting_structure": "a calculated one from the Materials Project"}, "ground_state": {"method": "r²SCAN+rVV10", "program": "dft", "energy_above_hull_meV_per_atom": 19, "magnetic_order": "none"}, "notes_on_the_results": {"notes": ["The zone's boundary is listed only where a wave doubles the cell. The softest mode there has 53% of its kinetic energy on Te and 47% on Nb, and moves the atoms mostly along a. Nb moves furthest.", "The spectrum has no gap wider than 6 cm⁻¹."]}, "run_times": {"this_property": ["r²SCAN+rVV10 single point, 164 runs: from 14 s (10 atoms, 288 k-points) to 6.7 min (60 atoms, 48 k-points) on 16 vCPUs (AMD EPYC), summing to 5.0 h.", "phonopy, phonon spectrum and thermal properties from given force constants (10 atoms): 2 s on 4 vCPUs (AMD EPYC).", "phonopy, phonon density of states from given force constants (10 atoms): 2 s on 4 vCPUs (AMD EPYC).", "phonopy, phonon dispersion from given force constants (10 atoms): 2 s on 4 vCPUs (AMD EPYC).", "Together these used 79 vCPU-hours."]}}